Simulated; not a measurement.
{"subject": "A step of wet etching: the Ge–Ge bond of GeH(SiH₃)₂–GeH₃, attacked in water by OH⁻, with 3 further water molecules", "context": "The cluster is a free molecule that stands for one site of SiGe, with no lattice to hold it. The etchant is met in TMAH, KOH and ammonia baths. Clusters and etchants are crossed systematically, so this needn't be a workable etch, and one step's rate isn't a film's etch rate.", "cluster_smiles": "[SiH3][GeH:1]([SiH3])[GeH3:2]", "etchant_smiles": "[OH-:3]", "numbered_atoms": "1 is the centre, 2 leaves it, and 3 or an atom like it attacks. Protons on N, O, S and halogens are free to move, so the names are of the starting forms.", "total_charge": -1, "method": {"search": "A learned potential (OrbMol-v2), with a correction for the solvent that we fitted to DFT, searched at random for the complexes, intermediates and saddles, with protons passing directly or by way of the other molecules. It kept only paths on which the named etchant breaks the named bond, though a water may bind the centre too, and which leave the cluster's other bonds whole. So an attack by another of the molecules, on another bond or on a capping group may be faster. Most of that search ran on a quicker network that we taught to copy the potential, which then refined the lowest. All structures are closed shells, so no path by way of radicals, or of the solid's own electrons and holes, was searched.", "structures_and_vibrations": "B3LYP-D4 in PySCF, in a C-PCM continuum of water with SMD's radii (but at least 2 Å for metals), then converged the lowest candidates, followed each saddle downhill to both its ends by relaxations in short steps, and gave the vibrations, by differences of its forces. Its basis is def2-SVP on H to F, and def2-TZVP on heavier atoms without the main groups' f functions, with diffuse functions on N, chalcogens and halogens. Every structure, vibration and energy here is from DFT or beyond. ", "energies": "Final energies are single points by PySCF, in the def2-TZVPD basis with density fitting, in SMD's continuum of water at 25 °C, with SMD18's radii for Br and I and at least 2 Å for each metal. Elements past Kr have def2's scalar-relativistic core potentials, and there is no other relativity, no spin–orbit coupling and no counterpoise correction. The second continuum is C-PCM, with 1.2 times the van der Waals radii (1.32 Å for H, and at least 2.4 Å for metals) and no surface tensions. The values in a vacuum are on the same structures. There most ions with two or more negative charges don't bind their last electrons, which only the basis holds in. CCSD(T) is a composite estimate of its basis limit in a vacuum, with ωB97M-V's solvation energy added: Hartree–Fock in quadruple zeta, MP2's correlation extrapolated from triple and quadruple zeta (both by PySCF), and Psi4's DLPNO-CCSD(T) less its local MP2 in triple zeta, with its normal cut-offs, but for a tight one on pairs and looser ones on triples. The bases are jun-cc-pV(n+d)Z for H, B to F and Al to Cl, cc-pwCVnZ for the d block, and aug-cc-pwCVnZ less its highest diffuse shell for the heavier p block, with core potentials from Cu on. The d block's outer cores and the heavier p block's d shells are correlated, and other cores are frozen. On 14 small reactions of ours, the local approximation was 0.014 eV (0.6% of their mean size) from canonical CCSD(T) on average, and at most 0.04 eV (3%), and bound every complex a little too weakly. ωB97M-V was repeated in def2-QZVPPD, as a check of the basis. Psi4 repeated ωB97M-V as a second code, with PCMSolver's IEF-PCM on the same spheres, in the median of five tilings. It began from PySCF's orbitals in a small basis, and took from PySCF SMD's surface tensions and any core potentials' integrals.", "charges_and_bond_orders": "Charges, Wiberg's bond orders (both in intrinsic atomic orbitals) and frontier levels are ωB97M-V's in SMD. Atoms are numbered by their lines in that point's own structure, and angles are in degrees.", "free_energies": "A free energy adds to each method's energy the zero-point and thermal terms of a rigid rotor and harmonic oscillator, with Grimme's free-rotor entropy for soft modes, at 1 mol/L. Each state is the lowest arrangement that was found for it, with no symmetry number or entropy of conformers, so values are for one bond. Changes of conformer and of hydrogen bonds, the moves of protons away from an intermediate's centre or within the reactants' and products' complexes, and a metal's uptake of water are all taken to be fast.", "barriers_and_rates": "The barrier is the largest rise in free energy along the path, from the separate reactants, their complex, or any intermediate that is reached before that rise's top. B3LYP-D4, with estimated thermal terms, judges which minima off the path are so reached. But where such a minimum seemed deep enough to raise the barrier, and its way in lay within about 30 kJ/mol of that top, ωB97M-V at 25 °C settles it for all methods. Every method's barrier is along the path that is lowest by ωB97M-V, which needn't be its own lowest. Rates are Eyring's, with no tunnelling or recrossing. The continuum is that of pure water at 25 °C at every temperature, which is a rough stand-in for a hot or concentrated bath, and its own entropy is counted in the energy. Bringing molecules together costs a gas's entropy here, so a barrier from the separate reactants probably grows too fast with temperature, by roughly 15 kJ/mol in 100 K, and these rates give no reliable activation energy."}, "known_errors": "These calculations missed their check against measurements, in every method. On 31 measured rates of molecules in water, ωB97M-V's barriers are 13 kJ/mol (17%) off on average, which is over a hundredfold in rate. It orders 49 of 53 clearly different pairs of molecules' rates rightly, but its differences are about as far off as the measured ones are large. Against 19 etch rates of Si, Ge and their compounds, each taken as one site's barrier, it's 27 kJ/mol (30%) off, and orders only 16 of 21 clear pairs rightly, so it doesn't predict selectivities. Its 22 activation energies are 30 kJ/mol (51%) too low on average. No molecule tested an oxidation, fluoride's attack on Si, or any bond of Si or Ge but Si–O, and nothing tested HfO₂, ZrO₂, a low-k film or any III–V compound but AlN. For bonds of Ge, ωB97M-V rightly makes SiGe slower than Si in TMAH, but with a barrier 40 kJ/mol (46%) too high. That of Ge in H₂O₂ is 57 (83%) too high, which wrongly makes it slower than Si there, though it really etches far faster. Water's own path also runs in such a bath, so a barrier above water's doesn't mean that this etchant slows the step. In our own tests, three new searches in place of the one, with an earlier and less thorough way of following them up, moved 102 barriers by 4 kJ/mol (6%) on average, 13 of them by over 10, and by at most 26. Converging and vibrating the structures again in a triple-zeta basis on every atom moved 21 smaller cases' barriers by 1.2 kJ/mol (1.4%) on average, and by at most 4. The forces leave out the grid's response. Adding it, on a finer grid, moved 34 structures' free energies by 0.3 kJ/mol on average (0.4% of a typical barrier), and by at most 3.", "separate_reactants": {"about": "The zero of every level is the cluster alone at 1 mol/L, and the etchant together with its waters at 1 mol/L, each in the continuum.", "cluster": {"centre": "Ge2", "centre's_charge": -0.08, "centre's_neighbours": [{"atoms": "Ge2–Ge4", "group": "GeH₃, which leaves", "length_ang": 2.44, "bond_order": 0.99, "charge": 0.29}, {"atoms": "Ge2–Si1", "group": "SiH₃", "length_ang": 2.39, "bond_order": 0.99, "charge": 0.45, "angle_from_the_leaving_atom": 110}, {"atoms": "Ge2–Si3", "group": "SiH₃", "length_ang": 2.39, "bond_order": 0.99, "charge": 0.45, "angle_from_the_leaving_atom": 110}, {"atoms": "Ge2–H8", "group": "H", "length_ang": 1.547, "bond_order": 0.96, "charge": -0.06, "angle_from_the_leaving_atom": 109}], "highest_filled_eV": -9.432, "lowest_empty_eV": 1.057}, "etchant_with_its_waters": {"molecules": "OH⁻ + 3 H₂O", "highest_filled_eV": -9.85}}, "mechanism": "direct: no adduct of the new group was found to lie on the path", "lowest_path_found": [{"point": "the reactants' complex", "molecules": "Ge₂Si₂H₁₀ + OH⁻ + 3 H₂O", "free_energy_at_25_C_kJ_per_mol": {"ωB97M-V": 33.8, "PBE0-D3(BJ)": 33.7, "r²SCAN-D4": 33.8, "LC-ωPBE-D3(BJ)": 34.6, "ωB97M-V in C-PCM": 46.7}, "energy_without_thermal_terms_by_ωB97M-V_kJ_per_mol": -24.0, "centre": "Ge2", "centre's_charge": -0.08, "centre's_neighbours": [{"atoms": "Ge2–Ge4", "group": "GeH₃, which leaves", "length_ang": 2.44, "bond_order": 0.99, "charge": 0.28}, {"atoms": "Ge2–Si1", "group": "SiH₃", "length_ang": 2.39, "bond_order": 0.99, "charge": 0.44, "angle_from_the_leaving_atom": 111}, {"atoms": "Ge2–Si3", "group": "SiH₃", "length_ang": 2.392, "bond_order": 0.99, "charge": 0.45, "angle_from_the_leaving_atom": 109}, {"atoms": "Ge2–H12", "group": "H", "length_ang": 1.545, "bond_order": 0.96, "charge": -0.06, "angle_from_the_leaving_atom": 109}]}, {"point": "saddle 1", "what": "Between the two ends of its descents, Ge2–O5 forms, Ge2–Ge4 breaks and H19 moves from O5 to O6.", "unstable_mode_per_cm": "57i", "that_mode_mostly_changes": ["Ge2–O5", "Ge2–Ge4"], "free_energy_at_25_C_kJ_per_mol": {"ωB97M-V": 91.3, "PBE0-D3(BJ)": 92.3, "r²SCAN-D4": 87.0, "LC-ωPBE-D3(BJ)": 105.7, "ωB97M-V in C-PCM": 83.4}, "energy_without_thermal_terms_by_ωB97M-V_kJ_per_mol": 28.2, "centre": "Ge2", "centre's_charge": 0.21, "centre's_neighbours": [{"atoms": "Ge2–Ge4", "group": "GeH₃, which leaves", "length_ang": 2.675, "bond_order": 0.68, "charge": -0.04}, {"atoms": "Ge2–Si1", "group": "SiH₃", "length_ang": 2.384, "bond_order": 0.98, "charge": 0.41, "angle_from_the_leaving_atom": 90}, {"atoms": "Ge2–Si3", "group": "SiH₃", "length_ang": 2.383, "bond_order": 0.98, "charge": 0.42, "angle_from_the_leaving_atom": 91}, {"atoms": "Ge2–O5", "group": "OH", "length_ang": 2.152, "bond_order": 0.31, "charge": -0.95, "hydrogen_bonds_accepted": 1, "angle_from_the_leaving_atom": 173}, {"atoms": "Ge2–H12", "group": "H", "length_ang": 1.544, "bond_order": 0.93, "charge": -0.09, "angle_from_the_leaving_atom": 90}], "other_changing_bonds": [{"atoms": "O5–H19", "length_ang": 1.535, "bond_order": 0.21}, {"atoms": "O6–H19", "length_ang": 1.033, "bond_order": 0.65}]}, {"point": "intermediate 1", "what": "an intermediate with the bond broken and a new group on the centre", "molecules": "GeSi₂H₈O + GeH₃⁻ + 3 H₂O", "free_energy_at_25_C_kJ_per_mol": {"ωB97M-V": 86.1, "PBE0-D3(BJ)": 90.3, "r²SCAN-D4": 87.1, "LC-ωPBE-D3(BJ)": 105.9, "ωB97M-V in C-PCM": 75.9}, "energy_without_thermal_terms_by_ωB97M-V_kJ_per_mol": 22.8, "centre": "Ge2", "centre's_charge": 0.38, "centre's_neighbours": [{"atoms": "Ge2–Ge4", "group": "GeH₃, which leaves", "length_ang": 3.108, "bond_order": 0.29, "charge": -0.27}, {"atoms": "Ge2–Si1", "group": "SiH₃", "length_ang": 2.38, "bond_order": 0.98, "charge": 0.41, "angle_from_the_leaving_atom": 79}, {"atoms": "Ge2–Si3", "group": "SiH₃", "length_ang": 2.383, "bond_order": 0.97, "charge": 0.4, "angle_from_the_leaving_atom": 78}, {"atoms": "Ge2–O5", "group": "OH", "length_ang": 1.932, "bond_order": 0.55, "charge": -0.9, "hydrogen_bonds_accepted": 1, "angle_from_the_leaving_atom": 175}, {"atoms": "Ge2–H12", "group": "H", "length_ang": 1.539, "bond_order": 0.94, "charge": -0.08, "angle_from_the_leaving_atom": 80}]}, {"point": "saddle 2", "what": "Between the two ends of its descents, H19 moves from O5 to Ge4.", "unstable_mode_per_cm": "1311i", "that_mode_mostly_changes": ["O5–H19", "Ge4–H19"], "free_energy_at_25_C_kJ_per_mol": {"ωB97M-V": 117.6, "PBE0-D3(BJ)": 114.5, "r²SCAN-D4": 101.5, "LC-ωPBE-D3(BJ)": 127.3, "ωB97M-V in C-PCM": 105.9}, "energy_without_thermal_terms_by_ωB97M-V_kJ_per_mol": 72.3, "centre": "Ge2", "centre's_charge": 0.48, "centre's_neighbours": [{"atoms": "Ge2–Ge4", "group": "GeH₄, which leaves", "length_ang": 4.172, "bond_order": 0, "charge": -0.04}, {"atoms": "Ge2–Si1", "group": "SiH₃", "length_ang": 2.4, "bond_order": 0.96, "charge": 0.39, "angle_from_the_leaving_atom": 120}, {"atoms": "Ge2–Si3", "group": "SiH₃", "length_ang": 2.404, "bond_order": 0.96, "charge": 0.38, "angle_from_the_leaving_atom": 67}, {"atoms": "Ge2–O5", "group": "O", "length_ang": 1.804, "bond_order": 0.82, "charge": -0.9, "hydrogen_bonds_accepted": 3, "angle_from_the_leaving_atom": 43}, {"atoms": "Ge2–H12", "group": "H", "length_ang": 1.553, "bond_order": 0.92, "charge": -0.11, "angle_from_the_leaving_atom": 127}], "other_changing_bonds": [{"atoms": "Ge4–H19", "length_ang": 1.769, "bond_order": 0.63}, {"atoms": "O5–H19", "length_ang": 1.33, "bond_order": 0.32}], "other_imaginary_modes_counted_as_real_per_cm": ["2i"]}, {"point": "the products' complex", "molecules": "GeSi₂H₇O⁻ + GeH₄ + 3 H₂O", "free_energy_at_25_C_kJ_per_mol": {"ωB97M-V": 48.8, "PBE0-D3(BJ)": 58.7, "r²SCAN-D4": 47.6, "LC-ωPBE-D3(BJ)": 51.7, "ωB97M-V in C-PCM": 53.4}, "energy_without_thermal_terms_by_ωB97M-V_kJ_per_mol": 1.0, "centre": "Ge2", "centre's_charge": 0.49, "centre's_neighbours": [{"atoms": "Ge2–Ge4", "group": "GeH₄, which leaves", "length_ang": 4.167, "bond_order": 0, "charge": 0.39}, {"atoms": "Ge2–Si1", "group": "SiH₃", "length_ang": 2.407, "bond_order": 0.95, "charge": 0.38}, {"atoms": "Ge2–Si3", "group": "SiH₃", "length_ang": 2.406, "bond_order": 0.95, "charge": 0.37}, {"atoms": "Ge2–O5", "group": "O", "length_ang": 1.783, "bond_order": 0.87, "charge": -0.96, "hydrogen_bonds_accepted": 3}, {"atoms": "Ge2–H12", "group": "H", "length_ang": 1.557, "bond_order": 0.91, "charge": -0.12}]}], "barrier": {"at_25_C_kJ_per_mol": {"ωB97M-V": 117.6, "PBE0-D3(BJ)": 114.5, "r²SCAN-D4": 101.5, "LC-ωPBE-D3(BJ)": 127.3, "ωB97M-V in C-PCM": 105.9}, "range_over_the_methods_kJ_per_mol": 25.8, "that_range_as_percent_of_ωB97M-V's_barrier": 22, "by_ωB97M-V_it_runs": "from the separate reactants to saddle 2", "its_parts_by_ωB97M-V_kJ_per_mol": {"energy_in_a_vacuum": -5.2, "the_continuum": 77.5, "zero_point_energy": -5.0, "thermal_enthalpy": -0.2, "minus_T_times_entropy": 50.5}, "the_same_rise_by_the_structures'_B3LYP-D4_kJ_per_mol": 116.0, "the_same_rise_in_repeats_kJ_per_mol": {"ωB97M-V/def2-QZVPPD": 119.4, "ωB97M-V by Psi4": 117.3}}, "rates": [{"celsius": 25, "barrier_by_ωB97M-V_kJ_per_mol": 117.6, "log10_of_the_rate_per_second_with_1_mol_per_L_of_etchant": {"ωB97M-V": -7.8, "PBE0-D3(BJ)": -7.3, "r²SCAN-D4": -5.0, "LC-ωPBE-D3(BJ)": -9.5, "ωB97M-V in C-PCM": -5.8}, "log10_of_the_dilute_rate_constant_from_the_separate_reactants_by_ωB97M-V_L_per_mol_s": -7.8}, {"celsius": 80, "barrier_by_ωB97M-V_kJ_per_mol": 126.9, "log10_of_the_rate_per_second_with_1_mol_per_L_of_etchant": {"ωB97M-V": -5.9, "PBE0-D3(BJ)": -5.5, "r²SCAN-D4": -3.5, "LC-ωPBE-D3(BJ)": -7.3, "ωB97M-V in C-PCM": -4.2}}], "net_reaction": {"about": "That bond's reaction with the neutral reagent, between separate molecules in the continuum with no explicit water, each at 1 mol/L but for water, which is pure. Against eight measured equilibria, ωB97M-V's net reactions are 28 kJ/mol (109%) too favourable for the four in which HF replaces a borate's OH, and 6 (47%) off on average for the rest.", "smiles": "O + [SiH3][GeH]([SiH3])[GeH3] >> [GeH4] + [OH][GeH]([SiH3])[SiH3]", "free_energy_at_25_C_kJ_per_mol": {"ωB97M-V": 20.6, "PBE0-D3(BJ)": 32.5, "r²SCAN-D4": 21.9, "LC-ωPBE-D3(BJ)": 26.3, "CCSD(T)": 28.4, "ωB97M-V in C-PCM": 19.9}, "energy_without_thermal_terms_by_ωB97M-V_kJ_per_mol": 40.3}, "starts_in_the_search": 8816, "series": ["GeH–GeH₃, with SiH₃ or GeH₃ on the centre, in which what changes is the number of GeH₃ groups on the centre", "GeH(SiH₃)₂–GeH₃ with each etchant"], "structures_ang": {"the separate cluster": ["Si 0.939 -1.906 0.818", "Ge -0.486 -0.023 0.448", "Si 0.721 2.012 0.784", "Ge -1.411 -0.095 -1.809", "H 0.193 -3.178 0.631", "H 1.500 -1.887 2.195", "H 2.068 -1.877 -0.148", "H -1.654 -0.079 1.461", "H 1.845 2.096 -0.185", "H -0.163 3.190 0.580", "H 1.283 2.078 2.159", "H -2.207 -1.397 -2.033", "H -0.274 -0.036 -2.849", "H -2.354 1.102 -2.052"], "the reactants' complex": ["Si -2.062 -0.196 1.107", "Ge -0.800 0.962 -0.560", "Si -2.070 2.835 -1.336", "Ge -0.292 -0.486 -2.457", "O 1.008 0.776 2.993", "O 3.187 -0.236 -0.329", "O 2.057 -1.285 1.785", "O 0.819 -3.164 0.448", "H -3.320 -0.690 0.486", "H -2.425 0.722 2.218", "H -1.327 -1.358 1.664", "H 0.523 1.491 0.037", "H -2.402 3.757 -0.218", "H -1.312 3.598 -2.363", "H -3.342 2.367 -1.947", "H 0.817 -1.505 -2.112", "H 0.191 0.349 -3.662", "H -1.551 -1.269 -2.882", "H 0.809 1.392 2.273", "H 1.420 -0.031 2.529", "H 2.611 -0.499 -1.062", "H 2.756 -0.648 0.494", "H 2.749 -1.680 2.335", "H 1.298 -2.441 0.977", "H 0.659 -2.763 -0.419"], "saddle 1": ["Si 1.742 -0.346 -0.214", "Ge -0.335 0.207 -1.246", "Si -1.985 -1.488 -1.533", "Ge 0.716 -0.373 -3.637", "O -1.273 0.881 0.570", "O 0.159 2.634 1.778", "O 0.606 0.928 3.842", "O -0.916 -1.142 2.802", "H 1.758 -0.231 1.269", "H 2.825 0.527 -0.746", "H 2.089 -1.750 -0.564", "H -0.598 1.653 -1.719", "H -2.697 -1.857 -0.278", "H -3.008 -1.038 -2.517", "H -1.355 -2.723 -2.078", "H 1.481 -1.731 -3.837", "H -0.311 -0.427 -4.826", "H 1.764 0.660 -4.187", "H -0.405 1.951 1.248", "H 0.952 2.789 1.245", "H 0.487 1.612 3.128", "H -0.352 -0.441 3.211", "H 0.214 1.320 4.636", "H -0.286 -1.776 2.430", "H -1.270 0.159 1.223"], "intermediate 1": ["Si -0.974 -0.503 -2.705", "Ge 0.361 -0.767 -0.752", "Si -0.817 -0.869 1.317", "Ge -0.981 -3.566 -0.918", "O 1.343 0.893 -0.657", "O -0.529 2.944 -0.028", "O 2.558 1.179 1.680", "O 0.758 3.104 2.408", "H -0.844 0.874 -3.271", "H -2.408 -0.714 -2.377", "H -0.582 -1.455 -3.777", "H 1.610 -1.658 -0.876", "H -0.418 -2.051 2.126", "H -0.572 0.341 2.155", "H -2.279 -0.938 1.059", "H -2.421 -3.992 -0.383", "H -0.158 -4.684 -0.135", "H -1.069 -4.346 -2.306", "H 0.712 1.638 -0.564", "H -0.435 3.796 -0.479", "H -0.119 3.077 0.862", "H 3.452 1.519 1.527", "H 2.165 1.041 0.765", "H 1.445 2.412 2.226", "H 0.201 2.724 3.105"], "saddle 2": ["Si 0.620 2.965 0.806", "Ge 1.218 0.985 -0.411", "Si 0.883 1.249 -2.778", "Ge -1.753 -1.538 -1.901", "O 0.212 -0.384 0.198", "O -1.416 0.129 2.207", "O 1.447 -2.408 1.354", "O -0.344 -2.125 3.506", "H 1.421 4.128 0.335", "H 0.859 2.793 2.263", "H -0.819 3.276 0.598", "H 2.707 0.630 -0.149", "H 1.298 0.038 -3.533", "H -0.540 1.540 -3.092", "H 1.705 2.395 -3.254", "H -2.397 -2.929 -1.563", "H -1.229 -1.792 -3.359", "H -3.032 -0.673 -2.188", "H -0.612 -0.880 -0.720", "H -0.816 -0.036 1.415", "H -2.316 0.034 1.861", "H 1.028 -1.621 0.883", "H 2.351 -2.127 1.557", "H -0.811 -1.340 3.141", "H 0.338 -2.308 2.822"], "the products' complex": ["Si 3.236 0.851 -0.123", "Ge 0.849 0.620 0.074", "Si -0.253 1.922 -1.623", "Ge -3.004 0.819 1.652", "O 0.395 -1.099 -0.070", "O -1.441 -1.587 -1.851", "O -0.411 -2.221 2.146", "O 2.343 -2.686 -0.767", "H 3.700 0.410 -1.466", "H 3.950 0.040 0.901", "H 3.642 2.273 0.054", "H 0.418 1.145 1.475", "H 0.072 3.366 -1.454", "H 0.217 1.508 -2.973", "H -1.731 1.775 -1.584", "H -2.432 2.203 1.306", "H -4.502 0.949 1.982", "H -2.265 0.249 2.876", "H -1.074 -1.621 2.517", "H -2.824 -0.128 0.455", "H -2.247 -1.179 -1.503", "H -0.105 -1.763 1.294", "H -0.735 -1.386 -1.149", "H 1.589 -2.055 -0.514", "H 2.610 -2.408 -1.654"]}, "run_times": ["search by a learned potential (OrbMol-v2) plus a model of solvation (25 atoms): 723 s on 32 vCPUs (AMD EPYC).", "convergence of saddles, with the descents to their ends, by B3LYP-D4 in C-PCM water, in PySCF, 4 runs (25 atoms): 533 to 1,393 s each on 8 vCPUs (AMD EPYC, Intel Xeon).", "relaxation of the lowest candidates by B3LYP-D4 in C-PCM water, in PySCF, 3 runs (25 atoms): 367 to 578 s each on 8 vCPUs (AMD EPYC, Intel Xeon).", "vibrations by B3LYP-D4 in C-PCM water, in PySCF, 6 runs (14 to 25 atoms): 140 to 1,607 s each on 16 vCPUs (AMD EPYC, Intel Xeon).", "def2-TZVPD single points in PySCF, in four functionals in SMD water, and in ωB97M-V also in C-PCM and a vacuum, 11 runs (3 to 25 atoms): 18 to 1,028 s each on 4 vCPUs (AMD EPYC, Intel Xeon).", "search by a learned potential (OrbMol-v2) plus a model of solvation, 3 runs (11 to 14 atoms): 15 to 298 s each on 16 vCPUs (AMD EPYC).", "relaxation of the lowest candidates by B3LYP-D4 in C-PCM water, in PySCF, 5 runs (3 to 14 atoms): 17 to 108 s each on 4 vCPUs (AMD EPYC).", "vibrations by B3LYP-D4 in C-PCM water, in PySCF, 4 runs (3 to 12 atoms): 7 to 249 s each on 4 vCPUs (AMD EPYC).", "search by a learned potential (OrbMol-v2) plus a model of solvation, 2 runs (3 to 5 atoms): 10 to 15 s each on 4 vCPUs (AMD EPYC).", "ωB97M-V/def2-QZVPPD single point in SMD water, in PySCF, 5 runs (25 atoms): 231 to 291 s each on 16 vCPUs (AMD EPYC, Intel Xeon).", "ωB97M-V/def2-QZVPPD single point in SMD water, in PySCF, 2 runs (11 to 14 atoms): 61 to 162 s each on 4 vCPUs (AMD EPYC, Intel Xeon)."]}